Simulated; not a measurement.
{"material": "amorphous Nb₀.₆Ti₀.₄O₂.₃ on 4H-SiC", "family": "amorphous insulators on GaN and silicon carbide", "design": {"channel": "4H-SiC", "host": "Nb", "guest": "Ti", "share": 0.4, "nitrogen": 0}, "what": "one cell of amorphous Nb₀.₆Ti₀.₄O₂.₃", "formula": "Nb18Ti12O69", "method": "Quenched from the melt with the learned potential PET-MAD, which also gave the vibrations, and relaxed with its cell in r²SCAN (our DFT code). The gap with vibrations is from one snapshot, so its difference from the gap at rest is noisy. A gap is at Γ. It passes over one filled level for every 20 anions, and up to as many empty ones that are spread over fewer than ten atoms. The optical permittivity is from r²SCAN in VASP.", "check_against_measurements": {"summary": "Barriers for holes were compared with 18 photoemission values from three groups, mostly of simple oxides on GaN. A change of insulator within one group's values was 0.63 eV off, against 1.03 eV for predicting no change, but among the metal oxides alone it was hardly better than predicting no change. Barriers for electrons failed the same check (1.6 eV off, no better than no change), and oxynitrides, the interface's own dipole and the other properties are unchecked.", "properties": {"barrier for holes": {"bar": "missed, with an error in a change of 0.63 eV, where 0.5 was allowed and predicting no change gives 1.03", "least_change_taken_as_resolved": "0.65 eV"}}, "failed": {"barrier for electrons": "an error in a change of 1.63 eV, against a bar of 0.50 and 1.60 for predicting no change"}}, "known_limit": "Against 12 measured cases on GaN and SiC, ten of this method's conduction edges were within about 0.8 eV, as often high as low. MgO's was about 3 eV too low, and that of an oxide of Al and Ti 1.5 eV too high. So a change in the barrier for electrons between insulators was no better than predicting none.", "caveats": ["By our own rule, a cell is partly crystallised if its cations' strongest Bragg peak is over half a perfect crystal's. Glassy ones have 0.15 to 0.4 of it, and some lie between.", "The hybrid's gaps of these glasses can miss those of real films by about 2 eV either way. Silica's is 9.9 eV against a measured 8.9 (Afanas'ev and Stesmans, 2000), and MgO's barriers on GaN are 2.3 eV for holes and 0.1 for electrons, against a measured 1.2 and 2.8 (Supardan and colleagues, 2019)."], "quench_ps": 14.4, "partly_crystallised": false, "density_g_cm3": 3.544, "optical_permittivity_zz": 3.988, "gap_ev": {"r2scan": 3.419, "hse06": 4.493, "dielectric_dependent_pbe0": 5.266, "dielectric_dependent_pbe0_with_vibrations": 4.887}, "cations": {"Nb": {"anions_around": 5.611, "median_bond_angstrom": 1.966}, "Ti": {"anions_around": 4.917, "median_bond_angstrom": 1.867}}, "largest_force_left_ev_angstrom": 0.037, "structure_from_learned_potential": {"lattice_angstrom": [[11.627, 0.0, 0.0], [0.0, 11.627, 0.0], [0.0, 0.0, 11.627]], "sites_fractional": [["Nb", 0.0113, 0.3046, 0.3145], ["O", 0.0343, 0.2008, 0.1851], ["O", 0.5285, 0.3263, 0.8437], ["O", 0.2508, 0.8265, 0.1823], ["Nb", 0.196, 0.0736, 0.9422], ["Ti", 0.4995, 0.1142, 0.5372], ["Ti", 0.5692, 0.1573, 0.8084], ["Nb", 0.8296, 0.5676, 0.9061], ["O", 0.8442, 0.0714, 0.2581], ["O", 0.8492, 0.956, 0.8627], ["O", 0.9235, 0.1563, 0.7193], ["Ti", 0.8623, 0.1073, 0.8555], ["O", 0.7125, 0.7495, 0.0929], ["O", 0.5021, 0.5839, 0.8365], ["O", 0.665, 0.9542, 0.0168], ["Ti", 0.7832, 0.862, 0.9788], ["Ti", 0.4389, 0.3601, 0.4979], ["O", 0.5178, 0.8095, 0.9826], ["Nb", 0.0929, 0.5563, 0.6921], ["O", 0.6713, 0.471, 0.2562], ["O", 0.5208, 0.4574, 0.6147], ["O", 0.9922, 0.4051, 0.1531], ["O", 0.7252, 0.4971, 0.7706], ["O", 0.0331, 0.718, 0.2096], ["O", 0.7882, 0.3896, 0.561], ["Nb", 0.2249, 0.2766, 0.7171], ["O", 0.2997, 0.3804, 0.8508], ["O", 0.6668, 0.7048, 0.2949], ["Ti", 0.4373, 0.7165, 0.899], ["Nb", 0.1094, 0.8414, 0.5997], ["Nb", 0.7612, 0.0133, 0.3934], ["O", 0.8519, 0.097, 0.4942], ["O", 0.1827, 0.5691, 0.117], ["O", 0.5645, 0.7691, 0.5081], ["Nb", 0.0003, 0.2971, 0.0177], ["Nb", 0.7234, 0.4077, 0.3974], ["O", 0.9797, 0.545, 0.556], ["Nb", 0.5912, 0.8305, 0.1719], ["O", 0.1901, 0.5793, 0.8313], ["O", 0.5069, 0.1577, 0.9736], ["Nb", 0.9594, 0.0371, 0.1502], ["O", 0.1997, 0.5696, 0.5647], ["O", 0.0941, 0.198, 0.901], ["O", 0.6634, 0.9284, 0.2688], ["O", 0.4024, 0.0243, 0.6168], ["O", 0.2571, 0.8731, 0.6244], ["Ti", 0.4993, 0.99, 0.9954], ["O", 0.4622, 0.7209, 0.2007], ["O", 0.4116, 0.211, 0.4559], ["O", 0.141, 0.1728, 0.6342], ["O", 0.3831, 0.8046, 0.7846], ["O", 0.7468, 0.5613, 0.4502], ["Ti", 0.015, 0.5645, 0.137], ["O", 0.2432, 0.6539, 0.3192], ["O", 0.1872, 0.9882, 0.7991], ["Ti", 0.2211, 0.5289, 0.4143], ["Nb", 0.3849, 0.278, 0.9573], ["O", 0.7718, 0.6854, 0.6115], ["O", 0.1017, 0.7896, 0.4464], ["O", 0.7952, 0.7195, 0.8885], ["O", 0.3371, 0.6544, 0.0051], ["O", 0.8749, 0.5835, 0.2189], ["O", 0.1107, 0.4318, 0.353], ["O", 0.909, 0.1415, 0.0135], ["O", 0.3447, 0.9782, 0.9403], ["O", 0.0641, 0.7275, 0.6993], ["Ti", 0.3152, 0.6866, 0.1719], ["O", 0.1112, 0.3962, 0.7151], ["Nb", 0.5672, 0.4607, 0.7626], ["Nb", 0.3466, 0.9593, 0.7561], ["O", 0.0342, 0.2141, 0.4388], ["Nb", 0.1229, 0.8142, 0.2851], ["O", 0.966, 0.5941, 0.9961], ["Nb", 0.8336, 0.5346, 0.6161], ["O", 0.5888, 0.336, 0.4325], ["O", 0.5144, 0.0087, 0.8096], ["O", 0.4777, 0.9561, 0.1412], ["Ti", 0.731, 0.5984, 0.1821], ["O", 0.0191, 0.9731, 0.5953], ["O", 0.7317, 0.5334, 0.0254], ["Ti", 0.9888, 0.1254, 0.5826], ["O", 0.2823, 0.1877, 0.0385], ["O", 0.5598, 0.1963, 0.6544], ["O", 0.0533, 0.9579, 0.2671], ["O", 0.7983, 0.8664, 0.4466], ["O", 0.9331, 0.5423, 0.7623], ["O", 0.8537, 0.3268, 0.3351], ["O", 0.3752, 0.4142, 0.0428], ["Nb", 0.6992, 0.7314, 0.4625], ["O", 0.8918, 0.9082, 0.0854], ["O", 0.8924, 0.3663, 0.937], ["Nb", 0.2444, 0.5038, 0.9657], ["O", 0.1243, 0.4021, 0.9824], ["O", 0.717, 0.1567, 0.841], ["O", 0.3241, 0.1714, 0.8137], ["O", 0.1029, 0.0073, 0.0473], ["O", 0.6191, 0.0591, 0.4504], ["O", 0.3571, 0.4544, 0.4072], ["O", 0.3275, 0.3365, 0.6167]]}, "structure_after_r2scan": {"lattice_angstrom": [[11.819, -0.047, -0.102], [-0.047, 11.717, 0.065], [-0.102, 0.065, 11.338]], "sites_fractional": [["Nb", 0.0032, 0.3075, 0.3119], ["O", 0.0253, 0.2006, 0.1809], ["O", 0.5276, 0.3314, 0.8502], ["O", 0.2507, 0.8245, 0.1763], ["Nb", 0.2024, 0.076, 0.9426], ["Ti", 0.4986, 0.1163, 0.5302], ["Ti", 0.5608, 0.1631, 0.8085], ["Nb", 0.8347, 0.5697, 0.9044], ["O", 0.8443, 0.0642, 0.2521], ["O", 0.8231, 0.955, 0.8506], ["O", 0.9218, 0.1546, 0.7202], ["Ti", 0.8473, 0.1042, 0.8485], ["O", 0.7107, 0.7468, 0.0895], ["O", 0.5082, 0.5888, 0.8405], ["O", 0.6607, 0.9503, 0.0239], ["Ti", 0.7773, 0.8606, 0.9769], ["Ti", 0.433, 0.3573, 0.5008], ["O", 0.5154, 0.8084, 0.9869], ["Nb", 0.0918, 0.5548, 0.6926], ["O", 0.673, 0.471, 0.2514], ["O", 0.516, 0.4582, 0.6195], ["O", 0.9873, 0.4031, 0.1489], ["O", 0.7273, 0.4986, 0.7688], ["O", 0.0352, 0.719, 0.2054], ["O", 0.7918, 0.3853, 0.5598], ["Nb", 0.221, 0.2752, 0.7229], ["O", 0.3006, 0.3798, 0.8562], ["O", 0.671, 0.7024, 0.2939], ["Ti", 0.4365, 0.7163, 0.9003], ["Nb", 0.1103, 0.8437, 0.6014], ["Nb", 0.7604, 0.0133, 0.3929], ["O", 0.8536, 0.0972, 0.4925], ["O", 0.1826, 0.5673, 0.1212], ["O", 0.572, 0.7701, 0.5126], ["Nb", 0.0041, 0.2937, 0.0114], ["Nb", 0.7186, 0.4057, 0.398], ["O", 0.978, 0.5442, 0.5525], ["Nb", 0.5913, 0.8265, 0.1728], ["O", 0.1918, 0.5764, 0.8343], ["O", 0.5079, 0.1587, 0.9793], ["Nb", 0.9606, 0.035, 0.1467], ["O", 0.1971, 0.5657, 0.564], ["O", 0.1108, 0.2039, 0.893], ["O", 0.6627, 0.9235, 0.2724], ["O", 0.4055, 0.0231, 0.6113], ["O", 0.2565, 0.8777, 0.6215], ["Ti", 0.5, 0.9937, 0.0007], ["O", 0.4615, 0.7221, 0.2082], ["O", 0.4096, 0.2118, 0.4473], ["O", 0.1383, 0.1734, 0.636], ["O", 0.3849, 0.8073, 0.7831], ["O", 0.7364, 0.5582, 0.4556], ["Ti", 0.0171, 0.5609, 0.1422], ["O", 0.2417, 0.6574, 0.3232], ["O", 0.1932, 0.9925, 0.7959], ["Ti", 0.2183, 0.526, 0.4124], ["Nb", 0.3874, 0.2797, 0.9652], ["O", 0.781, 0.6849, 0.6133], ["O", 0.1005, 0.7907, 0.4464], ["O", 0.8023, 0.7197, 0.8867], ["O", 0.34, 0.6502, 0.0084], ["O", 0.8792, 0.5817, 0.226], ["O", 0.1022, 0.4365, 0.35], ["O", 0.9152, 0.1368, 0.9986], ["O", 0.3474, 0.9789, 0.9419], ["O", 0.0716, 0.7255, 0.701], ["Ti", 0.3168, 0.6876, 0.1759], ["O", 0.1122, 0.3965, 0.7168], ["Nb", 0.5695, 0.4648, 0.7679], ["Nb", 0.3491, 0.9611, 0.7546], ["O", 0.0325, 0.2143, 0.4368], ["Nb", 0.1257, 0.813, 0.2818], ["O", 0.9715, 0.5921, 0.9965], ["Nb", 0.8348, 0.532, 0.6131], ["O", 0.5837, 0.3411, 0.4341], ["O", 0.5146, 0.0128, 0.8113], ["O", 0.4781, 0.953, 0.1477], ["Ti", 0.7378, 0.5976, 0.1815], ["O", 0.0196, 0.9733, 0.5975], ["O", 0.7374, 0.5317, 0.0237], ["Ti", 0.9891, 0.1241, 0.5818], ["O", 0.2889, 0.1859, 0.0463], ["O", 0.5454, 0.2063, 0.6501], ["O", 0.0546, 0.9553, 0.2628], ["O", 0.7985, 0.8693, 0.4509], ["O", 0.936, 0.5414, 0.7627], ["O", 0.8494, 0.3259, 0.3339], ["O", 0.376, 0.4139, 0.0528], ["Nb", 0.7026, 0.7321, 0.4652], ["O", 0.8928, 0.9077, 0.0759], ["O", 0.8987, 0.3653, 0.9308], ["Nb", 0.2455, 0.5012, 0.9721], ["O", 0.1285, 0.398, 0.989], ["O", 0.7083, 0.1667, 0.8365], ["O", 0.3311, 0.174, 0.8161], ["O", 0.1043, 0.0125, 0.0447], ["O", 0.6229, 0.0655, 0.4498], ["O", 0.3511, 0.451, 0.4052], ["O", 0.3215, 0.333, 0.6167]]}, "run_times": ["r²SCAN and HSE06 on the channel's crystal in our DFT code (8 atoms): 8 s on 16 vCPUs (Intel Xeon).", "melt, quench and vibrations of the glass with PET-MAD, 6 runs (99 atoms): 2,162 to 2,311 s each on 4 vCPUs (AMD EPYC).", "r²SCAN relaxation of the glass in our DFT code, 6 runs (99 atoms): 244 to 879 s each on 16 vCPUs (Intel Xeon).", "levels of the glass in our DFT code, once with HSE06 and twice with dielectric-dependent PBE0, 6 runs (99 atoms): 373 to 665 s each on 16 vCPUs (Intel Xeon).", "melt and quench of the insulator on the channel with PET-MAD, 10 runs (279 atoms): 1,101 to 1,541 s each on 16 vCPUs (AMD EPYC).", "r²SCAN relaxation of the stack in our DFT code, 10 runs (375 atoms): 203 to 591 s each on 16 vCPUs (Intel Xeon)."]}